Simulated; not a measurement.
{"formula": "La2RuN3", "space_group": "Immm", "property": "magnetic ground state among collinear orders", "method": {"name": "r²SCAN", "program": "dft", "known_error": "On metals with no moment on V to Ni or in an f shell in our tests, it told rightly whether a magnet has a net moment or is an antiferromagnet in 4 of 7, gave moments to 7 of 18 that have no magnetic order, and made weak magnets' moments several times too large. Its competing phases and elements may have used any of our builds. Put on one zero, their energies agreed within 0.13 meV per atom in nine of ten, but about one magnetic run in fifty ended in another state."}, "notes": ["The moments are spins alone, and a site's is that within a sphere whose radius is about 0.4 of its atom's shortest bond.", "A label such as N2 counts that element's sites, in the structure's order.", "r²SCAN can give a metal moments that are too large, or that the real one lacks, and can choose the wrong order."], "caution": "Some of these results are doubtful; see the notes after them.", "values": {"magnetic_order": "antiferromagnetic", "kind_of_order_is_decided_in_this_method": true, "net_moment_μB_per_formula_unit": 0.0, "site_moments_μB": {"Ru": [0.99, -0.99], "N2": [0.12, -0.12]}, "list_of_orders": [{"order": "the ground state's order (spins opposed in all of the Ru–Ru pairs at 3.70 Å, all at 3.82 Å and half at 7.08 Å)", "energy_meV_per_magnetic_atom": -57}, {"order": "spins opposed in half of the Ru–Ru pairs at 3.70 Å, all at 3.82 Å and half at 7.08 Å", "energy_meV_per_magnetic_atom": -38}, {"order": "spins opposed in none of the Ru–Ru pairs at 3.70 Å, all at 3.82 Å and half at 7.08 Å", "energy_meV_per_magnetic_atom": -35}, {"order": "spins opposed in none of the Ru–Ru pairs at 3.70 Å, none at 3.82 Å and all at 7.08 Å (0.4 μB on Ru)", "energy_meV_per_magnetic_atom": -2.6}, {"order": "parallel spins (0.4 μB on Ru)", "energy_meV_per_magnetic_atom": 0}]}, "structure": {"cell": {"a": 3.694, "b": 3.88, "c": 13.013}, "sites": [["La", "4i", 0, 0, 0.3519], ["Ru", "2a", 0, 0, 0], ["N", "2d", 0.5, 0, 0.5], ["N", "4i", 0, 0, 0.1606]], "relaxed_in": "r²SCAN", "starting_structure": "a calculated one, made by putting other elements into a structure from the Materials Project or the Crystallography Open Database and relaxing it with the learned potential PET-OMat"}, "ground_state": {"method": "r²SCAN", "program": "dft", "energy_above_hull_meV_per_atom": 0}, "notes_on_the_results": {"notes": ["By their coarse meshes of k-points, the list's energies can be several meV off.", "Spins are opposed in all of the Ru–Ru pairs at 3.69 Å and in all at 3.88 Å. The spins form alternating (110) layers, 2.7 Å apart. The pairs that N bridges at over 140° are Ru–N–Ru at 3.88 Å (180°), all opposed.", "This is the lowest state found from eight collinear starts. The list's distances and energies, per Ru, are from rougher runs with fewer k-points, on the structure relaxed from parallel spins. With the two compared states relaxed and with the full k-points, this state lies 85 meV per Ru below parallel spins. The list leaves out further states, from +4.8 up.", "The ground state's bands, in r²SCAN, touch or overlap only slightly, and that functional can close a real gap.", "The ground state leaves out spin–orbit coupling, which is strong on Ru, and can change or remove the moments, and with them the order and any gap."]}}